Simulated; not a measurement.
{"formula": "Na2UTeO7", "space_group": "Ama2", "property": "effective masses", "method": {"name": "r²SCAN without spin–orbit coupling or phonons, as the bare bands' conductivity masses, averaged over each edge's carriers at 300 K", "program": "The DFT code and BoltzTraP2 26.3.1"}, "notes": ["A carrier's mass is the harmonic mean over directions.", "The distance to the next band is the least at one k-point, among the states within 0.1 eV of the edge.", "A density-of-states mass gives the effective density of states at 300 K, and can lie under the conductivity mass where a band isn't parabolic.", "Values are capped at 50 mₑ. A heavier mass is only rough, and the interpolation's noise can make it far too light.", "In reality an actinide's 5f bands are much changed by spin–orbit coupling and by correlation, which are left out, so the figures for any edge that is made of them are only a rough guide.", "Coordinates of k are in the reciprocal axes of the conventional cell.", "The remaining notes are on the crystal's structure and ground state.", "Where empty 5f levels set the gap, that in r²SCAN can be far narrower than a hybrid functional's, and we haven't tested it against measurement.", "With spin–orbit coupling a gap in r²SCAN is usually too narrow, so it needn't be nearer the real one than the gap without."], "caution": "Some of these results are doubtful; see the notes after them.", "structure": {"cell": {"a": 7.534, "b": 10.406, "c": 7.531}, "sites": [["Na", "4a", 0, 0, 0], ["Na", "4b", 0.25, 0.2305, 0.2621], ["U", "4b", 0.25, 0.2373, 0.75], ["Te", "4a", 0, 0, 0.5188], ["O", "4b", 0.25, 0.0532, 0.5262], ["O", "4b", 0.25, 0.1474, 0.964], ["O", "4b", 0.25, 0.3279, 0.5401], ["O", "8c", 0.0175, 0.371, 0.1955], ["O", "8c", 0.0457, 0.3786, 0.8363]], "relaxed_in": "r²SCAN", "starting_structure": "a calculated one from the Materials Project"}, "values": {"electron_mass_mₑ": "over 50", "electron_masses_by_direction_mₑ": {"along a": 37, "along b": "over 50", "along c": "over 50"}, "electron_density_of_states_mass_mₑ": 20, "effective_density_of_conduction_states_at_300_K_per_cm3": 2.3e+21, "conduction_bottom_at": "zone-boundary point k = (0, 1, 0)", "distance_to_the_next_conduction_band_eV": 0.0, "hole_mass_mₑ": 8.4, "hole_masses_by_direction_mₑ": {"along c": 3.6, "along b": 20, "along a": 40}, "hole_density_of_states_mass_mₑ": 13, "effective_density_of_valence_states_at_300_K_per_cm3": 1.1e+21, "valence_top_at": "zone-boundary point k = (0.5, 0.5, 0.5)", "distance_to_the_next_valence_band_eV": 0.0}, "ground_state": {"method": "r²SCAN", "program": "dft", "energy_above_hull_meV_per_atom": 0, "magnetic_order": "none"}, "notes_on_the_results": {"notes": ["Electrons, whose edge lies at the zone-boundary point k = (0, 1, 0): 37.1 mₑ along a, 79 along b and 110 along c, with a harmonic mean of 61. Their density-of-states mass, with all bands and valleys, is 20.0 mₑ. At the edge's own wavevector, the next band lies 0.10 eV higher. Among the states within 0.1 eV of the edge, that vertical distance falls to zero."], "on_the_method": {"known_error": "We have no test on bands as narrow as its electrons' and holes', whose masses depend strongly on the functional, and whose real carriers often hop as small polarons."}}, "run_times": {"this_property": ["r²SCAN single point with band energies, 5 runs (22 atoms, 36 k-points): from 18 s (bands at 37 k-points) to 86 s (bands at 320 k-points) on 16 vCPUs (AMD EPYC), summing to 4.4 min.", "r²SCAN single point with band energies (22 atoms, 36 k-points, bands at 1 k-point): 28 s on 4 vCPUs (AMD EPYC).", "BoltzTraP2, band interpolation and Boltzmann transport (22 atoms, 10 bands, 269 irreducible k-points): 6 s on 4 vCPUs (AMD EPYC).", "Together these used 73 vCPU-minutes."]}}